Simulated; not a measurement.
{"formula": "CsBi2Br7", "space_group": "P-1", "property": "refractive index and optical absorption", "method": {"name": "r²SCAN+rVV10 by independent particles, moved to HSE06's gap, without excitons, local fields, phonons or spin–orbit coupling", "program": "dft", "known_error": "In our tests on 54 crystals with direct gaps over 1.2 eV, it missed the refractive index measured below the gap by 3% on average, while Abbe numbers were about a quarter too high, and absorption near the edge was often only half the measured."}, "notes": ["If p, d or f levels of Bi form a band edge, spin–orbit coupling mixes them, which can brighten a weak or forbidden transition, though not one that parity forbids.", "The onsets share the error of HSE06's gap. In our tests on 56 compounds of Tl, Pb or Bi, HSE06 without spin–orbit coupling missed the measured gap by 0.5 eV on average, and was usually too wide.", "The remaining notes are on the crystal's structure and ground state.", "Without spin–orbit coupling, the gap in r²SCAN+rVV10 of a compound of Pb, Bi or Po can be far wider than the real one, as it is in PbTe and Bi₂Te₃.", "With spin–orbit coupling a gap in r²SCAN+rVV10 is usually too narrow, so it needn't be nearer the real one than the gap without."], "caution": "Some of these results are doubtful; see the notes after them.", "structure": {"cell": {"a": 7.518, "b": 9.559, "c": 10.575, "alpha": 76.04, "beta": 83.9, "gamma": 76.41}, "sites": [["Cs", "2i", 0.1105, 0.1377, 0.1863], ["Bi", "2i", 0.1928, 0.2946, 0.5593], ["Bi", "2i", 0.3723, 0.6404, 0.1254], ["Br", "2i", -0.0054, 0.7655, 0.1735], ["Br", "2i", 0.1309, 0.6245, 0.5717], ["Br", "2i", 0.2299, 0.0118, 0.5526], ["Br", "2i", 0.2514, 0.4861, 0.9504], ["Br", "2i", 0.3666, 0.8794, 0.9295], ["Br", "2i", 0.3981, 0.3423, 0.3247], ["Br", "2i", 0.461, 0.7919, 0.2992]], "relaxed_in": "r²SCAN+rVV10", "starting_structure": "a calculated one from the Materials Project"}, "values": {"refractive_index_at_long_wavelengths": 2.16, "electronic_permittivity": 4.65, "refractive_index_at_589_nm": 2.27, "refractive_index_at_589_nm_by_polarisation": {"at 21° from a": 2.26, "nearly perpendicular to the ab plane": 2.28, "at 34° from b": 2.29}, "birefringence_at_long_wavelengths": 0.031, "birefringence_at_589_nm": 0.033, "abbe_number": 13, "onset_of_direct_absorption_at_1_per_μm_eV": 3.77, "onset_above_band_gap_eV": 0.09, "onset_of_direct_absorption_at_10_per_μm_eV": 3.84, "direct_absorption_at_589_nm_per_μm": 0, "efficiency_of_an_ideal_solar_cell_0.5_μm_thick_by_direct_absorption_percent": 0.4}, "ground_state": {"method": "r²SCAN+rVV10", "program": "dft", "energy_above_hull_meV_per_atom": 0, "magnetic_order": "none"}, "notes_on_the_results": {"notes": ["Every transition is moved up by 0.52 eV, which makes the least direct gap 3.74 eV, as in HSE06. The band gap in HSE06 is 3.67 eV, and without phonons nothing is absorbed between the two.", "The transition across r²SCAN+rVV10's least direct gap, at Γ, is forbidden or nearly so: its Kane energy 2|p|²/m is under 0.01 eV. The first transition at that point whose mean Kane energy is 1 eV or more lies 0.13 eV higher.", "The polarisations' onsets lie close together: their spread, from where one reaches 1 per μm to where all do, is 0.05 eV.", "Up to 11 eV, the mean ε₂, smoothed, has a peak of 9.5 at 5.2 eV.", "Spin–orbit coupling, which is left out, narrows the least direct gap by 0.89 eV, and may move the onsets by as much. A solar cell's efficiency could be far from this one."]}, "run_times": {"this_property": ["HSE06 single point with band energies (20 atoms, 8 k-points, bands at 6 k-points): 37 s on 32 vCPUs (AMD EPYC).", "r²SCAN+rVV10 single point with independent-particle optics, 2 runs (20 atoms, 24 k-points): 25 s (1 k-point for the optics, 49 empty bands) and 5.8 min (121 empty bands) on 16 vCPUs (AMD EPYC).", "Together these used 2.0 vCPU-hours."]}}